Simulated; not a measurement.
{"formula": "Mg2Co3Ga5", "space_group": "C2/c", "property": "orbital make-up of the electronic states", "method": {"name": "r²SCAN, with Löwdin's projections of the states", "program": "our DFT code", "known_error": "In our tests on 61 crystals, our DFT code and VASP agreed within 0.05 eV on a centre and 1 point on a share nine times in ten, but another choice of orbitals often changes a share by 10 to 60% of itself, and typically moves a centre by 0.1 eV, or by 0.3 for an early metal's d and 0.7 for a metal's p."}, "notes": ["Our DFT code projects the states on free atoms' orbitals, made orthogonal by Löwdin's method, and our own script averages over energy, so counts and shares are approximate.", "A shell's centre is the mean energy of the middle 80% of its filled states, over all its element's atoms, and its marks are the means around their 10% and 90% points. Its count includes its share of the bonds, so a formally empty shell has one too.", "Energies are from the Fermi level, and states are counted down to −12 eV, or −17 for Ga 4s and Ga 4p. A shell may have gaps between its marks, so its centre is a mean and needn't be a level. Weight in a distant band can pull a mark far out, and the centre too.", "Densities of states are of both spins, and are converged to about 5%, except beside narrow peaks and in dips. Those at the Fermi level are averaged over about 0.1 eV, so beside a steep edge they take in its tail.", "The rest of the states lies in shells that aren't named, such as most elements' outer s, or in no orbital, as between the atoms. Most metals' empty p shells aren't projected on, so their neighbours' counts and shares take in part of that weight.", "The remaining notes are on the crystal's structure and ground state.", "r²SCAN puts the magnetic metals Cr, Fe and Co too low in energy beside many of their compounds, so one that has been made can seem unstable, most of all where that element is among its competing phases.", "r²SCAN can give a metal moments that are too large, or that the real one lacks, and can choose the wrong order."], "structure": {"cell": {"a": 9.893, "b": 11.777, "c": 5.179, "beta": 106.03}, "sites": [["Mg", "8f", 0.1137, 0.2157, 0.0454], ["Co", "4e", 0, 0.5071, 0.25], ["Co", "8f", 0.1473, 0.1466, 0.5478], ["Ga", "4e", 0, 0.9983, 0.25], ["Ga", "8f", 0.1226, 0.346, 0.5537], ["Ga", "8f", 0.2146, 0.4537, 0.09]], "relaxed_in": "r²SCAN", "starting_structure": "a calculated one from the Alexandria database"}, "values": {"filled_shells": {"Co 3d": {"electrons_per_atom": 8.0, "centre_eV": -1.69, "lower_mark_eV": -3.2, "upper_mark_eV": -0.6}, "Ga 4s": {"electrons_per_atom": 1.2, "centre_eV": -6.72, "lower_mark_eV": -10.2, "upper_mark_eV": -2.5}, "Ga 4p": {"electrons_per_atom": 2.5, "centre_eV": -3.85, "lower_mark_eV": -8.4, "upper_mark_eV": -1.0}}, "states_at_the_fermi_level_per_eV_per_atom": 0.37, "mean_states_per_eV_per_atom_in_ranges_from_the_fermi_level": {"−1.5 to 0 eV": 0.91, "−0.3 to 0 eV": 0.49, "0 to 0.3 eV": 0.4, "0 to 1.5 eV": 0.39}, "shares_at_the_fermi_level_percent": {"Co 3d": 59, "Ga 4p": 29, "Ga 4s": 5, "the rest": 8}, "states_at_the_fermi_level_per_eV_per_atom_of_its_element": {"Co 3d": 0.73, "Ga 4s": 0.037, "Ga 4p": 0.21}}, "ground_state": {"method": "r²SCAN", "program": "our DFT code", "energy_above_hull_meV_per_atom": 111, "magnetic_order": "antiferromagnetic"}, "notes_on_the_results": {"notes": ["Within 1.5 eV of the Fermi level the density of states, per eV and atom and averaged over about 0.1 eV, is highest (1.48) at −1.35 eV. It stays above half of that from −2.78 to −0.73 eV, which reaches beyond those 1.5 eV. Within 1.5 eV of the Fermi level it is lowest (0.25) at +1.40 eV."]}, "run_times": {"this_property": ["Our DFT code, r²SCAN single point with density of states (20 atoms, 175 k-points, 1,053-point k-mesh for the density of states, spin-polarised): 8.9 min on 16 vCPUs (Intel Xeon)."]}}